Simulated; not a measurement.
{"formula": "Mg3Pd2Ag2", "space_group": "C2/m", "property": "plasma frequency and Fermi velocity", "method": {"name": "r²SCAN", "program": "The DFT code and BoltzTraP2 26.3.1", "known_error": "In our tests on 28 metals, its plasma frequencies missed the measured ones by 13% in the median and were mostly too high, most of all in the magnets Fe and FeSn, at 1.7 and 2.6 times the measured."}, "notes": ["BoltzTraP2 interpolated the bands from 1276 irreducible k-points. The sums over the Fermi surface are at 300 K, without spin–orbit coupling. The plasma frequency is Drude's, unscreened. All electrons are taken to have one mean free path λ, which isn't calculated. Correlations that make electrons heavier are left out."], "structure": {"cell": {"a": 7.96, "b": 4.394, "c": 7.035, "beta": 108.95}, "sites": [["Mg", "2a", 0, 0, 0], ["Mg", "4i", 0.4178, 0, 0.2656], ["Pd", "4i", 0.2887, 0, 0.8593], ["Ag", "4i", 0.1409, 0, 0.4241]], "relaxed_in": "r²SCAN", "starting_structure": "a calculated one from the Alexandria database"}, "values": {"plasma_frequency_eV": 6.83, "rms_fermi_velocity_1e5_m_per_s": 10.6, "resistivity_times_mean_free_path_1e-16_ohm_m2": 11.5, "lowest_plasma_frequency_eV": 6.22, "highest_plasma_frequency_eV": 7.47, "resistivity_times_mean_free_path_along_best_axis_1e-16_ohm_m2": 9.71, "resistivity_times_mean_free_path_along_worst_axis_1e-16_ohm_m2": 13.7}, "ground_state": {"method": "r²SCAN", "program": "dft", "energy_above_hull_meV_per_atom": 35, "magnetic_order": "none"}, "notes_on_the_results": {"notes": ["The plasma frequency is 7.47 eV at 10° from the normal to the bc plane, 6.75 along b and 6.22 at 10° from c, with a root mean square of 6.83. On their own k-mesh, these sums have 0.27 states per eV and atom at the Fermi level.", "The resistivity times λ is 9.71 × 10⁻¹⁶ Ω m² at 13° from the normal to the bc plane, 11.9 along b and 13.7 at 13° from c, with a harmonic mean of 11.5."]}, "run_times": {"this_property": ["r²SCAN single point with band energies, 5 runs (7 atoms, 405 k-points): from 8 s (bands at 205 k-points) to 17 s (bands at 1,276 k-points) on 16 vCPUs (AMD EPYC), summing to 58 s.", "BoltzTraP2, band interpolation and Boltzmann transport, 3 runs (7 atoms, 5 bands): from 11 s (205 irreducible k-points) to 16 s (1,276 irreducible k-points) on 4 vCPUs (AMD EPYC), summing to 39 s.", "Together these used 18 vCPU-minutes."]}}